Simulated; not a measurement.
{"formula": "Na2SrMnV2O8", "space_group": "P2_1/c", "property": "band gap", "method": {"name": "HSE06, without phonons or spin–orbit coupling", "program": "dft", "known_error": "In our tests on 44 magnetic insulators of 3d metals, HSE06 missed the measured gap, mostly an edge of absorption, by 0.7 eV on average, and was usually too wide."}, "notes": ["The least direct gap is taken within one spin.", "Excitations within a partly filled d shell can absorb light far below this gap.", "Coordinates of k are in the reciprocal axes of the conventional cell.", "The remaining notes are on the crystal's structure and ground state.", "r²SCAN+U can choose the wrong magnetic order, or give one to a crystal that really has none."], "caution": "The crystal's structure or ground state is in some doubt; see the notes after the results.", "structure": {"cell": {"a": 13.763, "b": 5.542, "c": 9.631, "beta": 90.06}, "sites": [["Na", "4e", 0.084, 0.0308, 0.3182], ["Na", "4e", 0.415, 0.5282, 0.1489], ["Sr", "4e", 0.2493, 0.567, 0.4582], ["Mn", "2a", 0, 0, 0], ["Mn", "2b", 0.5, 0, 0], ["V", "4e", 0.1363, 0.0215, 0.6467], ["V", "4e", 0.3632, 0.0387, 0.3159], ["O", "4e", 0.0733, 0.0155, 0.8011], ["O", "4e", 0.0852, 0.6853, 0.0352], ["O", "4e", 0.1244, 0.1888, 0.0823], ["O", "4e", 0.246, 0.0223, 0.3639], ["O", "4e", 0.2515, 0.5604, 0.1831], ["O", "4e", 0.3801, 0.0009, 0.1395], ["O", "4e", 0.4091, 0.1849, 0.8626], ["O", "4e", 0.4263, 0.6784, 0.9074]], "relaxed_in": "r²SCAN+U (U = 1.7 eV on Mn and 1 eV on V)", "starting_structure": "a measured one from the Crystallography Open Database"}, "values": {"band_gap_eV": 3.35, "gap_type": "between opposite spins", "valence_top_at": "Γ", "conduction_bottom_at": "zone-boundary point k = (0.5, 0.5, −0.5)", "least_direct_gap_eV": 3.42, "least_direct_gap_at": "zone-boundary point k = (0.5, 0, 0)", "sizes_of_the_largest_moments_within_atomic_spheres_μB": {"Mn": 4.19}}, "ground_state": {"method": "r²SCAN+U", "program": "dft", "energy_above_hull_meV_per_atom": 0, "band_gap_eV": 2.37, "magnetic_order": "ferromagnetic", "kind_of_order_is_decided_in_this_method": false}, "notes_on_the_results": {"notes": ["The valence top is in the majority spin, and the conduction bottom in the other.", "The remaining notes are on the crystal's structure and ground state.", "The magnetic order is undecided, since the lowest states are too close to rank with confidence."]}, "run_times": {"this_property": ["HSE06 single point with band energies (56 atoms, 12 k-points, bands at 7 k-points, spin-polarised): 3.2 min on 32 vCPUs (Intel Xeon)."]}}